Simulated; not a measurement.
{"formula": "SrAsSe3", "space_group": "P2_1/c", "property": "Bader charges", "method": {"name": "r²SCAN+rVV10, with Bader's analysis of the density", "program": "our DFT code", "known_error": "In our tests on over 100 crystals, our DFT code's and VASP's mean charges of an element differed by 0.01 e in the median, and by about 0.3 e at most, in perchlorates, where our DFT code's match a calculation with all the electrons."}, "notes": ["Sites are numbered by element in the order of the structure's list, and are given only where an element's atoms differ by 0.05 e or more.", "A Bader charge is not an oxidation state: in a salt it's usually smaller, and in an alloy it also counts how the atoms share the space.", "Our own script averages the atoms' charges, and gives any maximum of the density on a bond between two like atoms of a non-metal or metalloid to those atoms.", "The remaining notes are on the crystal's structure and ground state.", "The gap in r²SCAN+rVV10 is typically 20 to 30% too narrow, by our tests."], "caution": "The crystal's structure or ground state is in some doubt; see the notes after the results.", "values": {"mean_charges_e": {"Sr": 1.55, "As": 0.49, "Se": -0.68}, "charges_of_unlike_sites_e": {"Se1": -0.72, "Se2": -0.68, "Se3": -0.64}, "mean_basin_volumes_Å3": {"Sr": 19.8, "As": 17.8, "Se": 33.9}}, "structure": {"cell": {"a": 7.15, "b": 7.925, "c": 11.93, "beta": 124.54}, "sites": [["Sr", "4e", 0.2142, 0.1125, 0.2521], ["As", "4e", 0.1375, 0.6118, 0.07], ["Se", "4e", 0.1046, 0.1867, 0.9411], ["Se", "4e", 0.2872, 0.7081, 0.9533], ["Se", "4e", 0.3939, 0.0107, 0.7782]], "relaxed_in": "r²SCAN+rVV10", "starting_structure": "a calculated one from the Alexandria database"}, "ground_state": {"method": "r²SCAN+rVV10", "program": "our DFT code", "energy_above_hull_meV_per_atom": 13, "magnetic_order": "none"}, "notes_on_the_results": {"notes": ["The remaining notes are on the crystal's structure and ground state.", "The crystal lies 13 meV per atom above another structure of this formula, one built by analogy with a form of SrSbSe₃, in space group P2_12_12_1."]}, "run_times": {"this_property": ["Our DFT code, r²SCAN+rVV10 single point with Bader charges (20 atoms, 72 k-points): 19 s on 16 vCPUs (AMD EPYC)."]}}